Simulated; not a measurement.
{"series": "Mn in place of B at the dislocations of BP", "what_changes": "the dislocation", "about": "These values are gathered from the members' own records, and the series may have further members that aren't given here. A pair of members is compared in the methods that have both. The methods disagree on it if two put it in opposite orders, each by more than any stated margin, and it's otherwise too close to tell if one is within that margin. Signs are counted likewise. A percentage is null where the mean size is within the margin. Agreement between methods doesn't show that they're right.", "quantities": [{"quantity": "the binding energy at the best place found, with the Fermi level at mid-gap unless a note says otherwise, in eV (positive for attraction)", "methods_and_checks": ["Plane-wave PAW DFT, on periodic arrays of dislocations 1 to 4 nm apart. r²SCAN relaxed the structures, and the other methods are single points. This kind of calculation missed its small check against measurements. In Si, r²SCAN binds neutral O 44% and neutral B 90% more strongly than measured, and neutral Au 53% more weakly, though measurements average over sites. A weaker check of sites, mostly against images of nitride alloys, passed with 9 of 10: in eight cases in GaN, AlN and diamond (four from one experiment) r²SCAN puts the solute on the observed side of the core, as its size alone would, and in GaN it picks the dislocation that gathers more Al, but not the one that gathers more Mg. Binding energies in other hosts, and the charge levels, are unchecked."], "members": [{"member": "30° Shockley partial (B core)", "note": "Its charge is 0 at the core and −1 in the perfect crystal.", "r²SCAN": 1.88, "HSE06": 1.8, "dielectric-dependent r²SCAN hybrid": 1.85}, {"member": "30° Shockley partial (P core)", "note": "Its charge is 0 at the core and −1 in the perfect crystal.", "r²SCAN": 1.93, "HSE06": 1.8, "dielectric-dependent r²SCAN hybrid": 1.85}], "agreement": {"margin": 0.03, "all methods": {"on_each_member's_sign": {"agree": 2, "disagree": 0}, "on_each_pair's_order": {"agree": 0, "disagree": 0, "too_close_to_tell": 1}}, "HSE06 against r²SCAN": {"on_each_member's_sign": {"agree": 2, "disagree": 0}, "on_each_pair's_order": {"agree": 0, "disagree": 0, "too_close_to_tell": 1}, "mean_difference": -0.105, "mean_absolute_difference_as_percent_of_the_mean_size": 5.5, "mean_absolute_difference_in_changes_between_members_as_percent_of_their_mean_size": 100.0}, "dielectric-dependent r²SCAN hybrid against r²SCAN": {"on_each_member's_sign": {"agree": 2, "disagree": 0}, "on_each_pair's_order": {"agree": 0, "disagree": 0, "too_close_to_tell": 1}, "mean_difference": -0.055, "mean_absolute_difference_as_percent_of_the_mean_size": 2.9, "mean_absolute_difference_in_changes_between_members_as_percent_of_their_mean_size": 100.0}}}]}